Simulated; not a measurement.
{"formula": "GaTi4N2S", "space_group": "P-6m2", "property": "electric field gradients and quadrupole couplings", "method": {"name": "r²SCAN", "program": "dft", "known_error": "In our tests on 74 crystals, 83 quadrupole couplings of various elements lay typically 10% from the measured ones, and within 25% four times in five, though small ones can be far off."}, "notes": ["The gradients are for atoms at rest. Vzz is the tensor's principal value of largest size. A coupling is the size of eQVzz/h, for the isotope's tabulated quadrupole moment Q (Stone, IAEA, INDC(NDS)-0833, 2021). A site's number counts its element's sites in the structure's order."], "caution": "Some of these results are doubtful; see the notes after them.", "values": {"sites": {"Ga": {"Vzz_1e21_V_per_m2": -15.3, "asymmetry": 0.0, "Vzz_axis": "along c", "isotope": "69Ga", "quadrupole_coupling_size_MHz": 63.3, "highest_NQR_line_MHz": 31.6}, "Ti1": {"Vzz_1e21_V_per_m2": 0.29, "asymmetry": 0.0, "isotope": "49Ti", "quadrupole_coupling_size_MHz": 1.75, "highest_NQR_line_MHz": 0.374}, "Ti2": {"Vzz_1e21_V_per_m2": 1.04, "asymmetry": 0.0, "isotope": "49Ti", "quadrupole_coupling_size_MHz": 6.23, "highest_NQR_line_MHz": 1.33}, "N": {"Vzz_1e21_V_per_m2": 0.13, "asymmetry": 0.0, "isotope": "14N", "quadrupole_coupling_size_MHz": 0.066, "highest_NQR_line_MHz": 0.05}, "S": {"Vzz_1e21_V_per_m2": 3.54, "asymmetry": 0.0, "isotope": "33S", "quadrupole_coupling_size_MHz": 5.94, "highest_NQR_line_MHz": 2.97}}}, "structure": {"cell": {"a": 3.094, "c": 12.103}, "sites": [["Ga", "1a", 0, 0, 0], ["Ti", "2g", 0, 0, 0.3598], ["Ti", "2h", "1/3", "2/3", 0.1768], ["N", "2i", "2/3", "1/3", 0.2651], ["S", "1d", "1/3", "2/3", 0.5]], "relaxed_in": "r²SCAN", "starting_structure": "a calculated one from the Open Quantum Materials Database"}, "ground_state": {"method": "r²SCAN", "program": "dft", "energy_above_hull_meV_per_atom": 48, "magnetic_order": "none"}, "notes_on_the_results": {"notes": ["By Löwdin's projections, Ga's p orbital along the axis of Vzz holds 1.09 electrons, and the two across it 0.66 each on average. These counts move charge from anions to cations, so they compare only between sites with like neighbours, and to about 0.03 electron. In our tests such counts followed large changes of a gradient, but not always those of about 10%.", "At Ti1, Ti2, N and S, a coarser mesh of k-points may change the gradient by up to a quarter, or by 0.04 × 10²¹ V/m² where it is small."]}, "run_times": {"this_property": ["r²SCAN single point with electric field gradients (8 atoms, 4,732 k-points): 14 s on 16 vCPUs (AMD EPYC).", "r²SCAN single point with electric field gradients (8 atoms, 2,646 k-points): 31 s on 4 vCPUs (AMD EPYC).", "r²SCAN single point (8 atoms, 1,024 k-points): 19 s on 4 vCPUs (AMD EPYC).", "Together these used 7.1 vCPU-minutes."]}}